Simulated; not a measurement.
{"formula": "SrLaMo2O8", "space_group": "I-4", "property": "magnetic ground state among collinear orders", "method": {"name": "r²SCAN+U (U = 2.7 eV on Mo)", "program": "dft", "known_error": "On oxides and halides with a U in our tests, it told rightly whether a magnet has a net moment or is an antiferromagnet in 158 of 184, missed measured ordered moments by 0.3 μB on average, and gave an order to 10 of 11 that really have none. Its competing phases and elements may have used one too. Put on one zero, their energies agreed within 0.13 meV per atom in nine of ten, but about one magnetic run in fifty ended in another state."}, "notes": ["The moments are spins alone, and a site's is that within a sphere whose radius is about 0.4 of its atom's shortest bond. That holds only a third to three quarters of a 4d or 5d ion's spin.", "A label such as Mo2 counts that element's sites, in the structure's order.", "The gap in r²SCAN+U may be too narrow, but a U on Mo or W can also open a gap in a crystal that is really a metal.", "A U can give moments to a compound with one d electron that really has none, as it does the metal SrVO₃, and VO₂, whose ions really pair."], "caution": "Some of these results are doubtful; see the notes after them.", "values": {"magnetic_order": "antiferromagnetic", "kind_of_order_is_decided_in_this_method": true, "net_moment_μB_per_formula_unit": 0.0, "site_moments_μB": {"Mo2": [0.45, -0.45]}, "list_of_orders": [{"order": "the ground state's order (spins opposed in half of the Mo2–Mo2 pairs at 5.40 Å and half at 7.05 Å)", "energy_meV_per_magnetic_atom": -1.3}, {"order": "parallel spins", "energy_meV_per_magnetic_atom": 0}, {"order": "spins opposed in none of the Mo2–Mo2 pairs at 5.40 Å and all at 7.05 Å", "energy_meV_per_magnetic_atom": 0.2}, {"order": "spins opposed in all of the Mo2–Mo2 pairs at 5.40 Å and half at 7.05 Å", "energy_meV_per_magnetic_atom": 0.4}]}, "structure": {"cell": {"a": 5.398, "c": 11.857}, "sites": [["Sr", "2a", 0, 0, 0], ["La", "2c", 0, 0.5, 0.25], ["Mo", "2b", 0, 0, 0.5], ["Mo", "2d", 0, 0.5, 0.75], ["O", "8g", 0.1452, 0.2345, 0.4184], ["O", "8g", 0.1585, 0.7513, 0.8269]], "relaxed_in": "r²SCAN+U (U = 2.7 eV on Mo)", "starting_structure": "a calculated one from the Alexandria database"}, "ground_state": {"method": "r²SCAN+U", "program": "dft", "energy_above_hull_meV_per_atom": 30}, "notes_on_the_results": {"notes": ["By their coarse meshes of k-points, the list's energies can be several meV off.", "Spins are opposed in half of the Mo2–Mo2 pairs at 5.40 Å and in half at 7.05 Å. The spins form alternating (101) layers, 4.9 Å apart.", "This is the lowest state found from five collinear starts. The list's distances and energies, per magnetic atom, are from rougher runs with fewer k-points, on the structure relaxed from parallel spins. With the full k-points, and relaxed only where that promised a gain, this state lies 1.3 meV per magnetic atom below parallel spins. Relaxing this order promised next to no gain, so its structure is the one to which the parallel start relaxed. The list leaves out the state without moments, which lies at +607. The atoms that count as magnetic here are half of the Mo.", "The electrons with a U may settle in several states, and this is the lowest that a search found in this cell."]}}